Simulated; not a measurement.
{"formula": "InGa7As8", "space_group": "F-43m", "property": "core-level binding energy in X-ray photoemission", "of": {"line": "Ga 2p3/2"}, "method": {"name": "HSE06 without the valence electrons' spin–orbit coupling, with a core electron taken out of one atom in a supercell of 64 atoms, and the valence electrons relaxed (ΔSCF)", "program": "dft", "known_error": "In our tests without moments, this calculation in HSE06 put 15 measured lines of elements past Ti too low by 0.4 to 2.8 eV, so only differences between one element's crystals should be set against measurements."}, "notes": ["The hole leaves the supercell charged. The DFT code adds 0.15 eV for its periodic images, with the electrons' permittivity of 12.0 that it gives in r²SCAN.", "Counted from the valence band's top, an energy tells as much of that top as of the atom's charge, and a spectrum that is counted from the Fermi level would lie higher.", "The sites of Ga are numbered as the structure lists them, and a value without a site is the mean over its atoms.", "The energies are the calculation's own, with no measured line to set their scale. In the supercell, the DFT code's search for a lower state of the electrons was off. Satellites, vibrations and surfaces are left out."], "values": {"binding_energy_from_the_valence_band_top_eV": 1113.74, "binding_energy_from_the_valence_band_top_by_site_eV": {"Ga1": 1113.77, "Ga2": 1113.74}, "counted_from": "the valence band's top"}, "structure": {"cell": {"a": 11.448}, "sites": [["In", "4a", 0, 0, 0], ["Ga", "4b", 0.5, 0.5, 0.5], ["Ga", "24g", 0.0001, 0.25, 0.25], ["As", "16e", 0.1298, 0.1298, 0.1298], ["As", "16e", 0.625, 0.625, 0.625]], "relaxed_in": "r²SCAN", "starting_structure": "an ordered model of a disordered alloy, made by putting other elements into a structure from the Materials Project or the Crystallography Open Database and relaxing it with the learned potential PET-OMat"}, "ground_state": {"method": "r²SCAN", "program": "dft", "energy_above_hull_meV_per_atom": 14, "magnetic_order": "none"}, "notes_on_the_results": {"notes": ["The same calculation in plain r²SCAN gives a mean of 1119.35 eV. Part of that difference is the core's own, and alike in all of the element's crystals.", "The remaining notes are on the crystal's structure and ground state.", "At its size, the gap in r²SCAN is typically 20 to 40% too narrow, by our tests, and can be under half the real one."]}, "run_times": {"this_property": ["HSE06 single point (16 atoms, 32 k-points): 37 s on 16 vCPUs (AMD EPYC).", "r²SCAN DFPT permittivity and Born charges with their ground state (16 atoms, 5×5×5 k-mesh, further k-points of its own for the field's response): 63 s on 16 vCPUs (AMD EPYC).", "pydefect, image-charge correction: 2 s on 4 vCPUs (Intel Xeon).", "HSE06 ΔSCF core-level binding energy from a ground state and a spin-polarised core-hole run, 2 runs (64 atoms, 2×2×2 k-mesh): 58 min to 2.1 h each on 32 vCPUs (Intel Xeon).", "r²SCAN single point (16 atoms, 32 k-points): 10 s on 4 vCPUs (AMD EPYC).", "r²SCAN ΔSCF core-level binding energy from a ground state and a spin-polarised core-hole run, 2 runs (64 atoms, 2×2×2 k-mesh): 1.9 to 3.4 min each on 16 vCPUs (AMD EPYC).", "Together these used 99 vCPU-hours."]}}